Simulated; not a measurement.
{"formula": "Li2SrMnBr6", "space_group": "R3", "property": "magnetic ground state among collinear orders", "method": {"name": "r²SCAN+U+rVV10 (U = 1.7 eV on Mn)", "program": "dft", "known_error": "On oxides and halides with a U in our tests, it told rightly whether a magnet has a net moment or is an antiferromagnet in 158 of 184, missed measured ordered moments by 0.3 μB on average, and gave an order to 10 of 11 that really have none. Its competing phases and elements may have used any of our builds. Put on one zero, their energies agreed within 0.13 meV per atom in nine of ten, but about one magnetic run in fifty ended in another state."}, "notes": ["The moments are spins alone, and a site's is that within a sphere whose radius is about 0.4 of its atom's shortest bond.", "In our tests on five chlorides and bromides, the gap in r²SCAN with a U was up to 1.5 eV too narrow."], "caution": "Some of these results are doubtful; see the notes after them.", "structure": {"cell": {"a": 6.971, "c": 19.148}, "sites": [["Li", "3a", 0, 0, 0], ["Li", "3a", 0, 0, 0.494], ["Sr", "3a", 0, 0, 0.1951], ["Mn", "3a", 0, 0, 0.6873], ["Br", "9b", 0.0011, 0.3372, 0.756], ["Br", "9b", 0.0136, 0.6226, 0.2628]], "relaxed_in": "r²SCAN+U+rVV10 (U = 1.7 eV on Mn)", "starting_structure": "a calculated one from the Alexandria database"}, "values": {"magnetic_order": "ferromagnetic", "kind_of_order_is_decided_in_this_method": false, "net_moment_μB_per_formula_unit": 5.0, "magnetisation_T": 0.22, "site_moments_μB": {"Mn": 4.57}, "list_of_orders": [{"order": "spins opposed in none of the Mn–Mn pairs at 6.97 Å and all at 7.55 Å", "energy_meV_per_magnetic_atom": -0.1}, {"order": "spins opposed in 2/3 of the Mn–Mn pairs at 6.97 Å and 1/3 at 7.55 Å", "energy_meV_per_magnetic_atom": -0.1}, {"order": "spins opposed in 2/3 of the Mn–Mn pairs at 6.97 Å and 2/3 at 7.55 Å", "energy_meV_per_magnetic_atom": -0.1}, {"order": "parallel spins", "energy_meV_per_magnetic_atom": 0}]}, "ground_state": {"method": "r²SCAN+U+rVV10", "program": "dft", "energy_above_hull_meV_per_atom": 50}, "notes_on_the_results": {"notes": ["By their coarse meshes of k-points, the list's energies can be several meV off.", "The lowest orders that were compared lie within 1 meV per magnetic atom of each other, so in this method the crystal would order only below about 10 K, if at all, unless other pairs of spins couple more strongly.", "The magnetic order is undecided, since the lowest states are too close to rank with confidence. One of them has opposed spins and no net moment, and the values are for another.", "No state is clearly lower than this one, of those found from four collinear starts. The list's distances and energies, per Mn, are from rougher runs with fewer k-points, on the structure relaxed from parallel spins. With the full k-points, and relaxed only where that promised a gain, the best other state lies 0.1 meV per Mn lower. That is so slight that parallel spins are shown by convention. The gap depends on the order: in r²SCAN+U+rVV10 and on the same k-points, another state, with opposed spins and no net moment, has a gap that is 0.05 eV wider."]}}